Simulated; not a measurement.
{"formula": "C14H10ClN3Pd", "space_group": "C2/c", "property": "band gap", "method": {"name": "HSE06, without phonons or spin–orbit coupling, but for the values that name the coupling", "program": "dft", "known_error": ""}, "notes": ["If this gap lies between the filled and the empty d levels of Pd, excitations within that shell can absorb light far below it.", "HSE06's band edges were sought on its k-mesh, at points where the ground state's bands lie at or near their edges, and where its own levels pointed to a narrower gap. So a place that symmetry doesn't fix is usually taken from those bands, and is only rough.", "Coordinates of k are in the reciprocal axes of the conventional cell."], "structure": {"cell": {"a": 10.613, "b": 13.351, "c": 8.635, "beta": 100.84}, "sites": [["Pd", "4e", 0, 0.0791, 0.25], ["C", "8f", 0.0501, 0.2183, 0.707], ["C", "8f", 0.0799, 0.1172, 0.682], ["C", "8f", 0.1657, 0.0552, 0.6126], ["C", "8f", 0.1626, 0.4801, 0.5244], ["C", "8f", 0.1833, 0.4179, 0.0078], ["C", "8f", 0.2196, 0.1117, 0.0697], ["C", "8f", 0.2379, 0.4113, 0.4638], ["N", "4e", 0, 0.9384, 0.25], ["N", "8f", 0.1463, 0.0462, 0.1287], ["H", "8f", 0.0954, 0.2834, 0.6675], ["H", "8f", 0.0883, 0.4547, 0.5856], ["H", "8f", 0.1268, 0.3622, 0.0556], ["H", "8f", 0.1979, 0.1898, 0.0865], ["H", "8f", 0.2224, 0.3316, 0.4724], ["Cl", "4e", 0, 0.2539, 0.25]], "relaxed_in": "r²SCAN+rVV10", "starting_structure": "a measured one from the Crystallography Open Database"}, "values": {"band_gap_eV": 2.65, "gap_type": "indirect", "valence_top_at": "zone-boundary point k = (0, 1, 0)", "conduction_bottom_at": "near k = (0.29, 0, −0.05)", "least_direct_gap_eV": 2.68, "least_direct_gap_at": "zone-boundary point k = (0.5, 0.5, 0)", "band_gap_with_spin_orbit_eV": 2.65}, "ground_state": {"method": "r²SCAN+rVV10", "program": "dft", "energy_above_hull_meV_per_atom": 236, "band_gap_eV": 2.08, "magnetic_order": "none"}, "notes_on_the_results": {"notes": ["Spin–orbit coupling doesn't change the gap in r²SCAN on this structure, and so is taken not to change HSE06's."]}, "run_times": {"this_property": ["HSE06 single point with band energies (58 atoms, 3×3×3 k-mesh, bands at 7 k-points): 59 s on 32 vCPUs (Intel Xeon).", "r²SCAN single point, 2 runs (58 atoms): 10 s (24 k-points) and 26 s (75 k-points) on 16 vCPUs (Intel Xeon).", "r²SCAN single point with band energies, 3 runs (58 atoms, 24 k-points): from 22 s (bands at 58 k-points) to 37 s (bands at 53 k-points) on 16 vCPUs (Intel Xeon), summing to 88 s.", "r²SCAN+SOC single point with band energies (58 atoms, 24 k-points, with a search for the band edges over many further k-points): 25 s on 16 vCPUs (AMD EPYC).", "Together these used 71 vCPU-minutes.", "Of these, the runs added for a study of the band edges with spin–orbit coupling (methods run: r²SCAN, r²SCAN+SOC) used 40 vCPU-minutes.", "A calculation may also rest on runs that weren't added for it."]}}